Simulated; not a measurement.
{"step": "SiH2I2* → SiHI2* + H*", "covered_by": "Si*, 12 in the cell, or 8.9 a nm²", "face": "Mo₃Si(110)", "about": "Part of a network of reactions for the thermal atomic layer deposition of Mo3Si on itself. The slab was cut from the crystal at rev-vdW-DF2's lattice (a = 4.891 Å), and is 6.7 Å thick, with its lowest 44% of atoms held and Si outermost. In rev-vdW-DF2 it had the lowest surface energy of 15 endings of 5 low-index faces that aren't polar, each in its smallest cell, at chemical potentials midway between those of the film's equilibria with its two neighbouring solids. In rev-vdW-DF2's tests of this slab with Cl, CO and an adatom, a finer k-mesh than the energies' moved an energy of adsorption by up to 0.008 eV (0.5%), a wider cell (where the site was the same) by 0.005 eV (0.3%), and more held layers by 0.05 eV (3.1%), where the percentages are of those energies' mean size.", "method": "Plane-wave PAW DFT in our DFT code. rev-vdW-DF2 made the structures and vibrations, from starts that learned potentials proposed, and r²SCAN+rVV10, optB88-vdW and RPBE are single points on those structures. optB88-vdW is close kin to rev-vdW-DF2, so their agreement shows little. RPBE has no dispersion, so it binds large fragments too weakly, to the slab and to each other. A star marks what is adsorbed. Energies are electronic, with no zero-point energy unless they say so. PET-MAD ran with D3 dispersion. The slab is Mo48Si24, with its lowest 32 atoms held, in a cell of 1.35 nm² by 25 Å, with a dipole correction. Its k-mesh is 2×2 shifted for structures and 3×3 shifted for energies, which are extrapolated from a Gaussian smearing of 0.2 eV. Each energy had a search for lower electronic states. rev-vdW-DF2's also tested for a magnet, and the other methods have spin only where it found one. In a bond or a structure the slab's atoms are marked (s) and the layer's (l), and z is from the slab's highest atom under the layer alone. Atoms count as bonded within 1.22 times the sum of their covalent radii plus 0.1 Å, and hollows of different stacking aren't told apart. Wavenumbers are with the slab held still, so by the reduced mass the stretch of a bond to one of its atoms is too low, by up to about half where that atom is much the lighter. The layer is held still too, so the stretch of a heavy atom's bond to one of its light atoms can be several times too low. The layer serves as the surface. Its atoms stay near their places in the lowest arrangement found in which all touch the slab, and none of the slab's moves by over about 1.8 Å. Each energy is taken against that layer alone. Whatever the equation names is added to the whole layer. Whether such a layer would form, or last at a process's temperature, isn't tested here. Each reactant and product is at its lowest found, in a cell of its own with the whole layer. But SiH2I2* was sought by landing the free molecule, so a lower form may lie behind a barrier. A path may pass through such a form, and the values still count from the given one.", "the_layer_alone_in_rev-vdW-DF2": {"copies_by_their_bonds": {"Si to 3 Mo and 2 Si": 6, "Si to 2 Mo and 2 Si": 4, "Si to 3 Mo and 1 Si": 2}, "contacts_of_bonding_length_between_copies": {"Si–Si": 9}}, "search": "The learned potential PET-MAD began 18 scans and 40 guesses with the bonds half made, and refined the lowest. DFT tried 2 of its lowest paths, and a lower one may exist. Moves between sites are taken to be faster than the step.", "known_errors": ["Against 15 barriers of small molecules on Ru, Rh, Ir and NiAl, derived from measurements (three are those of functionals that match molecular beams, one of them RPBE), the mean absolute error was 0.41 eV (46% of the mean size) in rev-vdW-DF2, 0.50 (55%) in r²SCAN+rVV10, 0.35 (39%) in optB88-vdW and 0.16 (18%) in RPBE. On average rev-vdW-DF2 put the 7 from the gas 0.56 eV (77%) too low, the 5 splittings on the surface 0.29 eV (31%) too low and the 3 recombinations 0.28 eV (22%) too high. In rev-vdW-DF2, 29 differences between them of over 0.2 eV (0.87 on average) were 58% off, and 86% had the right sign. So rev-vdW-DF2 missed our pass mark (0.2 eV and 25%, with differences under 50% off and 85% right in sign). RPBE met it. Trends between faces are barely tested. No measured case had a halogen, a precursor or a large ligand, or was on Mo or a silicide.", "That check is of clean faces. Among spectators only two values were checked, water's binding among O on Ru and CO's barrier to burning among O on Rh (with 0.44 of a layer, against the measured 0.5), and the mean absolute error was 0.18 eV (20% of the mean size) in rev-vdW-DF2, 0.33 (37%) in r²SCAN+rVV10, 0.18 (21%) in optB88-vdW and 0.27 (30%) in RPBE. These are too few for a pass.", "A lower arrangement may exist. A fragment that is no step's reactant has seldom had such a start.", "Of 161 random states and tops on covered faces, a search twice as long from another seed found one lower by over 0.1 eV for 29 (18%), by 1.12 eV at most, and only a higher one for 25. It found one for 1 of the 2 that had none.", "In 14 random cases with no spin in the narrower cells, VASP's r²SCAN+rVV10 gave the saddles' heights over their two ends within 0.008 eV of this program's on average (1.0% of their mean size), and 0.04 eV at worst."], "outcome": "The top is a saddle that was converged on DFT's forces, with a negative curvature along its mode. DFT relaxations from its two sides gave the structures before and after it. Those could stop at 0.05 eV/Å, so either may be a shelf and no true minimum. It's the highest point of a path of several stages, not all of which DFT followed. The reactants are still whole on both sides of this saddle, so it only changes how they're bound. A further search went on from there towards the products, and its top lies 0.53 eV lower in rev-vdW-DF2.", "top_above_the_reactants_eV": {"covered": {"rev-vdW-DF2": 0.18, "r²SCAN+rVV10": 0.19, "optB88-vdW": 0.26, "RPBE": 0.47, "range": "0.29 eV, 105% of their mean size (0.08 eV without RPBE)"}, "clean": {"rev-vdW-DF2": 0.1, "r²SCAN+rVV10": 0.14, "optB88-vdW": 0.1, "RPBE": 0.1}}, "top_above_the_free_molecule_eV": {"covered": {"rev-vdW-DF2": -0.47, "r²SCAN+rVV10": -0.45, "optB88-vdW": -0.5, "RPBE": 0.74, "range": "1.24 eV, 230% of their mean size (0.05 eV without RPBE)", "signs": "differ, but only by RPBE's"}, "clean": {"rev-vdW-DF2": -1.77, "r²SCAN+rVV10": -1.82, "optB88-vdW": -1.64, "RPBE": -0.81}}, "top_above_the_products_eV": {"covered": {"rev-vdW-DF2": 1.13, "r²SCAN+rVV10": 1.18, "optB88-vdW": 1.0, "RPBE": 1.01, "range": "0.18 eV, 17% of their mean size (0.18 eV without RPBE)"}, "clean": {"rev-vdW-DF2": 0.31, "r²SCAN+rVV10": 0.22, "optB88-vdW": 0.34, "RPBE": 0.01}}, "reaction_energy_eV": {"covered": {"rev-vdW-DF2": -0.95, "r²SCAN+rVV10": -0.99, "optB88-vdW": -0.74, "RPBE": -0.54, "range": "0.45 eV, 56% of their mean size (0.25 eV without RPBE)", "signs": "agree"}, "clean": {"rev-vdW-DF2": -0.21, "r²SCAN+rVV10": -0.08, "optB88-vdW": -0.24, "RPBE": 0.09}}, "rise_of_the_top_from_the_clean_face_eV": {"rev-vdW-DF2": 1.3, "r²SCAN+rVV10": 1.37, "optB88-vdW": 1.14, "RPBE": 1.55, "range": "0.41 eV, 31% of their mean size (0.23 eV without RPBE)", "signs": "agree"}, "rates": {"about": "By transition-state theory, at kT/h over the highest in free energy of the top and the two sides, with no tunnelling, diffusion or count of equivalent paths. Where two fragments meet, a constant is per site, and is to be multiplied by both coverages. The adsorbate's atoms vibrate harmonically on a rigid slab, with imaginary modes and those under 50 cm⁻¹ raised to that, which understates the entropy of what is loosely bound. They leave out the layer's own vibrations and the entropy of its arrangements.", "°C": [200, 300, 400], "forward": {"rev-vdW-DF2_zero_point_change_to_the_top_eV": -0.04, "rev-vdW-DF2_prefactor_over_the_top_at_300_°C_per_s": "6.2e+11", "log10_rate_constant_per_s": {"rev-vdW-DF2": [10.3, 10.6, 10.8], "r²SCAN+rVV10": [10.1, 10.4, 10.6], "optB88-vdW": [9.4, 9.8, 10.1], "RPBE": [7.1, 7.9, 8.5], "range": [3.2, 2.7, 2.3], "range_without_RPBE": [0.9, 0.8, 0.7]}}, "backward": {"rev-vdW-DF2_zero_point_change_to_the_top_eV": 0.0, "rev-vdW-DF2_prefactor_over_the_top_at_300_°C_per_s": "4.3e+12", "log10_rate_constant_per_s": {"rev-vdW-DF2": [0.6, 2.7, 4.2], "r²SCAN+rVV10": [0.0, 2.2, 3.8], "optB88-vdW": [1.9, 3.8, 5.1], "RPBE": [1.8, 3.7, 5.1], "range": [1.9, 1.6, 1.3], "range_without_RPBE": [1.9, 1.6, 1.3]}}, "from_the_gas": {"about": "Of an ideal gas that is trapped at every collision, and then either leaves or takes this step, on 15 sites a nm².", "collisions_per_site_and_s_at_10_Pa": [4800.0, 4400.0, 4000.0], "log10_chance_per_collision": {"rev-vdW-DF2": [-0.4, -0.9, -1.4], "r²SCAN+rVV10": [-0.5, -1.1, -1.5], "optB88-vdW": [-0.2, -0.7, -1.2], "RPBE": [-13.0, -11.5, -10.4], "range": [12.8, 10.8, 9.2], "range_without_RPBE": [0.3, 0.4, 0.3]}}}, "in_rev-vdW-DF2": {"apart": {"SiH2I2*": "no bond to the slab", "H*": "H to 1 Si", "SiHI2*": "Si to 2 Mo and 2 Si; H to 1 Mo"}, "along_the_path": {"before": {"eV_against_the_top_on_the_structures_mesh": -0.18, "parting_Si2–H3_Å": 1.49, "bonded": "no bond to the slab"}, "top": {"eV_against_the_top_on_the_structures_mesh": 0.0, "parting_Si2–H3_Å": 1.56, "bonded": "H to 1 Mo"}, "after": {"eV_against_the_top_on_the_structures_mesh": -0.1, "parting_Si2–H3_Å": 1.71, "bonded": "Si to 1 Mo and 1 Si; H to 1 Mo"}}, "at_the_top": {"bonds_to_the_slab_Å": {"H3–Mo(s)": [1.94]}, "own_bonds_Å": {"I1–Si2": 2.46, "Si2–H3": 1.56, "Si2–H4": 1.49, "Si2–I5": 2.48}, "bader_charge_e": -0.05, "bader_charges_e": {"I1": -0.46, "Si2": 2.07, "H3": -0.6, "H4": -0.61, "I5": -0.45}, "work_function_eV": {"the_layer_alone": 4.97, "with_it": 4.85}, "wavenumbers_cm-1": "27i 19 24 37 60 77 164 263 352 435 619 643 904 1680 2166", "structure_Å": "I1 0.00 0.00 3.70; Si2 -2.13 0.84 2.80; H3 -2.33 0.33 1.34; H4 -2.39 2.26 3.14; I5 -3.90 -0.53 3.88; Mo(s) -2.01 0.89 -0.49"}}, "notes": ["SiH2I2* is bound differently on the clean face (Si to 2 Mo and 2 Si; H to 1 Mo (×2)), so the two faces' values are of unlike states.", "SiH2I2* is taken as it lands from the gas, with no full bond from its Si to the slab. A form with one may be much lower, and may be the one in which it lands on another face.", "The two faces' tops are bound in unlike ways, so their difference includes a change of path.", "In RPBE the reactant lies above the free molecule at this structure, so barriers and rates from that state mean little there."], "doubts": ["Some of these results are doubtful; see the notes after them."], "notes_on_the_results": {"doubts": ["In rev-vdW-DF2 2 of 5 starts of SiH2I2* on the clean face didn't stay as they were. The lowest of those became SiHI2* + H*, 0.04 eV below the given state, which may be short-lived.", "On PET-MAD 36 of 112 starts of SiH2I2* on the clean face broke up, so it may split as it lands. Its state is only the lowest that stayed whole.", "In rev-vdW-DF2 1 of 5 starts of SiHI2* didn't stay as they were. The lowest of those became SiHI* + I*, 0.18 eV below the given state, which may be short-lived.", "In rev-vdW-DF2 1 of 5 starts of SiHI2* on the clean face didn't stay as they were. The lowest of those became SiI2* + H*, 0.47 eV above the given state, which may be short-lived."]}, "run_times": ["a search for a fragment's layers with the learned potential PET-MAD (104 atoms): 2,033 s on 16 vCPUs (AMD EPYC).", "anneals by molecular dynamics, and relaxations with a learned potential, and not DFT (84 atoms): 94 s on one shared H100.", "relaxations with a learned potential, and not DFT (84 atoms): 1 s on one shared H100.", "rev-vdW-DF2 relaxation of a slab in our DFT code, 5 runs (84 atoms): 54 to 101 s each on 16 vCPUs (AMD EPYC, Intel Xeon).", "rev-vdW-DF2 single point on a slab in our DFT code, with a search for lower electronic states, 4 runs (84 to 89 atoms): 22 to 737 s each on 16 vCPUs (AMD EPYC, Intel Xeon).", "a search for a fragment's poses with the learned potential PET-MAD (89 atoms): 424 s on 16 vCPUs (AMD EPYC).", "a search for a step's saddles with the learned potential PET-MAD, 2 runs (89 atoms): 1,063 to 2,041 s each on 16 vCPUs (AMD EPYC).", "rev-vdW-DF2 search for a saddle and its ends in our DFT code, with the learned potential PET-MAD choosing the steps, 2 runs (89 atoms): 476 to 720 s each on 16 vCPUs (AMD EPYC, Intel Xeon).", "r²SCAN+rVV10 single point on a slab in our DFT code, with a search for lower electronic states, 2 runs (84 to 89 atoms): 233 to 353 s each on 16 vCPUs (Intel Xeon).", "optB88-vdW single point on a slab in our DFT code, with a search for lower electronic states, 2 runs (84 to 89 atoms): 70 to 128 s each on 16 vCPUs (Intel Xeon).", "RPBE single point on a slab in our DFT code, with a search for lower electronic states, 2 runs (84 to 89 atoms): 61 to 88 s each on 16 vCPUs (Intel Xeon).", "rev-vdW-DF2 force constants of an adsorbate by finite differences in our DFT code (89 atoms): 561 s on 16 vCPUs (Intel Xeon)."]}